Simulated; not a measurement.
{"formula": "Sr5Te4Se", "space_group": "I4/mmm", "property": "Seebeck coefficient against doping and temperature", "of": {"carriers": "holes"}, "method": {"name": "Boltzmann equation at a constant relaxation time, on r²SCAN's bands with spin–orbit coupling and without rVV10", "program": "The DFT code and BoltzTraP2 26.3.1", "known_error": "In our only tests with gaps over 1 eV in r²SCAN, on three oxides and TiCoSb, whose gaps reach 2.2 eV, it fell short of all 14 measured coefficients, typically by a third. Our checks add no k-points between the lines that a note describes, so a value can occasionally be off by several times what they show, above all where many bands cross near an edge, as in a supercell."}, "notes": ["Each mass is that of one parabolic band with as many holes and the same conductivity or Seebeck coefficient.", "The values without an axis are for grains of all orientations side by side.", "While one sign of carrier conducts, the coefficient depends on how the relaxation time changes with energy, and not on its length. The second set of values has scattering in proportion to the density of states, which in doped crystals missed measurements by more, nearly always falling short, and sometimes had the wrong sign.", "The highest power factor is sought among the dopings of 10¹⁷ to 10²¹ per cm³ that give the coefficient the carriers' own sign, and leave the Fermi level within 0.5 eV of the gap.", "Doping only moves the Fermi level in the static crystal's bands, which is crude at 10²¹ per cm³. Phonon drag and polarons are left out, and whether the crystal can be so doped or so heated isn't calculated.", "The remaining notes are on the crystal's structure and ground state.", "The gap in r²SCAN+rVV10 is typically 20 to 30% too narrow, by our tests.", "With spin–orbit coupling a gap in r²SCAN+rVV10 is usually too narrow, so it needn't be nearer the real one than the gap without."], "structure": {"cell": {"a": 4.664, "c": 32.897}, "sites": [["Sr", "2a", 0, 0, 0], ["Sr", "4e", 0, 0, 0.2], ["Sr", "4e", 0, 0, 0.4043], ["Te", "4e", 0, 0, 0.099], ["Te", "4e", 0, 0, 0.3016], ["Se", "2b", 0, 0, 0.5]], "relaxed_in": "r²SCAN+rVV10", "starting_structure": "a calculated one from the Alexandria database"}, "values": {"net_doping_per_cm3": [1e+18, 1e+19, 1e+20, 1e+21], "seebeck_coefficient_microvolt_per_K": {"300 K": [436, 248, 99, 29], "600 K": [542, 346, 166, 54], "900 K": [602, 405, 217, 82]}, "seebeck_coefficient_with_scattering_by_density_of_states_microvolt_per_K": {"300 K": [357, 173, 61, 9], "600 K": [470, 276, 110, 13], "900 K": [531, 334, 151, 22]}, "seebeck_coefficient_by_axis_microvolt_per_K": {"a": {"300 K": [431, 243, 95, 31], "600 K": [538, 343, 165, 58], "900 K": [602, 405, 219, 85]}, "c": {"300 K": [470, 283, 122, 9], "600 K": [563, 366, 171, 27], "900 K": [601, 403, 206, 56]}}, "conductivity_over_relaxation_time_1e18_per_ohm_m_s": {"300 K": [0.05, 0.48, 4.1, 26], "600 K": [0.041, 0.41, 3.8, 25], "900 K": [0.036, 0.36, 3.4, 24]}, "conductivity_over_relaxation_time_by_axis_1e18_per_ohm_m_s": {"a": {"300 K": [0.066, 0.63, 5.2, 34], "600 K": [0.053, 0.52, 4.7, 33], "900 K": [0.046, 0.45, 4.2, 31]}, "c": {"300 K": [0.017, 0.17, 2.0, 8.7], "600 K": [0.018, 0.19, 1.9, 8.6], "900 K": [0.017, 0.17, 1.6, 8.4]}}, "undoped_seebeck_coefficient_microvolt_per_K": {"900 K": -420}, "undoped_seebeck_coefficient_with_scattering_by_density_of_states_microvolt_per_K": {"900 K": -275}, "undoped_seebeck_coefficient_by_axis_microvolt_per_K": {"a": {"900 K": -308}, "c": {"900 K": -751}}, "undoped_conductivity_over_relaxation_time_1e18_per_ohm_m_s": {"900 K": 6e-05}, "undoped_conductivity_over_relaxation_time_by_axis_1e18_per_ohm_m_s": {"a": {"900 K": 6.7e-05}, "c": {"900 K": 4.5e-05}}, "undoped_carriers_of_each_sign_per_cm3": {"900 K": 560000000000000.0}, "fermi_level_below_the_valence_band_top_eV": {"300 K": [-0.06, 0.0, 0.1, 0.38], "600 K": [-0.19, -0.07, 0.08, 0.37], "900 K": [-0.35, -0.17, 0.03, 0.35]}, "conductivity_mass_in_electron_masses": {"300 K": [0.57, 0.59, 0.69, 1.1], "600 K": [0.68, 0.69, 0.75, 1.1], "900 K": [0.78, 0.79, 0.84, 1.2]}, "seebeck_mass_in_electron_masses": {"300 K": [0.64, 0.67, 0.77, 0.95], "600 K": [0.73, 0.74, 0.76, 0.92], "900 K": [0.77, 0.78, 0.8, 0.95]}, "highest_power_factor_over_relaxation_time_1e10_W_per_m_K2_s": {"300 K": 4.2, "600 K": 10, "900 K": 18}, "doping_at_that_power_factor_per_cm3": {"300 K": 6e+19, "600 K": 1e+20, "900 K": 3e+20}, "seebeck_coefficient_at_that_power_factor_microvolt_per_K": {"300 K": 127, "600 K": 148, "900 K": 144}, "gap_of_these_bands_eV": 1.87}, "ground_state": {"method": "r²SCAN+rVV10", "program": "dft", "energy_above_hull_meV_per_atom": 19, "magnetic_order": "none"}, "notes_on_the_results": {"notes": ["The bands have a gap of 1.87 eV, against a gap of 2.14 eV without spin–orbit coupling.", "The sums count the calculated bands' states within 1.2 eV of the band edges, with BoltzTraP2's limit on the Fermi function's argument (fd._FD_XMAX) set to 60. For the second set, our script finds the mean squared velocity at each energy in bins of 0.005 meV, on up to eight randomly shifted k-meshes.", "BoltzTraP2 interpolated the bands from 446 k-points that symmetry leaves distinct, and misses further points near the edges by about 1 meV. The crystal's lattice planes lie up to 16.4 Å apart, so each k-point near a band edge was put on a line of 16 across the zone, at right angles to those planes. As a check, the sums were repeated with lines of half as many, and with a Fourier series that is smoother from one line to the next, each time with other random shifts. That changes the given tables of Seebeck coefficients and conductivities by 4% or less, with a coefficient's size taken as at least 86 μV/K and at most 500.", "The undoped values hang on the gap, and the coefficient above all on the assumption that electrons and holes have the same relaxation time. At 900 K they hold only for a perfect crystal, since a real one's defects can outnumber so few carriers. At 300 and 600 K so few carriers cross the gap that they aren't given."]}, "run_times": {"this_property": ["r²SCAN single point, 2 runs (10 atoms): 7 s (25 k-points) and 17 s (128 k-points) on 4 vCPUs (AMD EPYC).", "r²SCAN single point with band energies, 2 runs (10 atoms, 25 k-points): 17 s (bands at 24 k-points) and 18 s (bands at 49 k-points) on 4 vCPUs (AMD EPYC).", "r²SCAN+SOC single point with band energies, 4 runs (10 atoms, 25 k-points): from 14 s (bands at 21 k-points) to 37 s (bands at 73 k-points) on 16 vCPUs (AMD EPYC), summing to 1.7 min.", "r²SCAN+SOC single point with band energies, 2 runs (10 atoms, 25 k-points): 70 s (bands at 153 k-points) and 1.9 min (bands at 154 k-points) on 16 vCPUs (Intel Xeon).", "BoltzTraP2, band interpolation and Boltzmann transport, 3 runs (10 atoms, 14 bands): from 15 s (264 irreducible k-points) to 26 s (446 irreducible k-points) on 4 vCPUs (AMD EPYC), summing to 63 s.", "Together these used 84 vCPU-minutes."]}}